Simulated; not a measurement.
{"formula": "TiPd4Cu5", "space_group": "P-1", "property": "optical response and colour of a metal", "method": {"name": "r²SCAN", "program": "dft", "known_error": "In our tests on 21 metals, its reflectance near 633 nm missed the measured one by 4 percentage points in the median, but by 19 to 28 in copper, TiN and AuAl₂, and in an earlier test by 38 in VN."}, "notes": ["The spectrum is that of independent particles, without local fields or spin–orbit coupling. The free electrons' damping isn't calculated, but taken as 0.1 eV. The transitions between bands are smeared by 0.1 eV, and their lifetimes, which would smooth peaks and dips, are left out.", "A reflectance is a flat surface's at normal incidence, and the colour is that of its mirror reflection in daylight. They and ε are means over polarisations. The film is free-standing and has that mean ε, and the sunlight is AM1.5G. The sphere is far smaller than the wavelength, and a value for a range is a mean over photon energy.", "r²SCAN puts the filled d bands of Cu too high, so any transitions from them begin too low, in a true metal by some tenths of an eV.", "The lowest plasmon is taken as the first energy at which ε₁ rises through zero with an ε₂ under 2, or under 5 if that zero is sharp."], "values": {"unscreened_plasma_energy_of_free_electrons_eV": 3.8, "least_unscreened_plasma_energy_over_polarisations_eV": 2.97, "polarisation_of_plasmon_and_onset": "in the direction in which the crystal conducts best", "lowest_plasmon_eV": null, "interband_onset_eV": null, "reflectance_percent": {"450 nm": 63, "550 nm": 69, "633 nm": 66, "650 nm": 65}, "permittivity_at_633_nm": {"ε1": -5.0, "ε2": 36}, "interband_ε2": {"0.5 eV": 71, "0.75 eV": 43, "1 eV": 39, "1.25 eV": 37, "1.5 eV": 35, "2 eV": 36, "3 eV": 13, "5 eV": 5.6}, "plasmonic_quality_−ε1/ε2_at_633_nm": 0.14, "colour_CIELAB": {"L*": 86, "a*": -3, "b*": 4, "C*": 5}, "sunlight_absorbed_by_an_opaque_piece_percent": 35, "daylight_through_a_10_nm_film_percent": 14, "width_of_hyperbolic_range_eV": 0.0, "absorption_of_a_small_sphere_in_water_um2_per_um3": {"400 to 700 nm": 13, "700 to 1350 nm": 3.6}, "mean_interband_ε2_from_800_to_2500_nm": 42}, "structure": {"cell": {"a": 4.48, "b": 5.295, "c": 6.069, "alpha": 76.39, "beta": 74.37, "gamma": 77.28}, "sites": [["Ti", "1a", 0, 0, 0], ["Pd", "2i", 0.1853, 0.2953, 0.6118], ["Pd", "2i", 0.3813, 0.103, 0.2043], ["Cu", "1c", 0, 0.5, 0], ["Cu", "2i", 0.2133, 0.7859, 0.6001], ["Cu", "2i", 0.4142, 0.594, 0.1917]], "relaxed_in": "r²SCAN", "starting_structure": "a calculated one from the Alexandria database"}, "ground_state": {"method": "r²SCAN", "program": "dft", "energy_above_hull_meV_per_atom": 52, "magnetic_order": "none"}, "notes_on_the_results": {"notes": ["The free electrons' plasma energy is 3.80 eV (4.6 at 35° from a, 3.6 at 47° from b and 3.0 nearly perpendicular to the ab plane). The plasmon is given for light polarised in the direction in which the crystal conducts best. That polarisation's ε₁ first rises through zero at 9.47 eV, but with an ε₂ of 2.1 that is too damped to count as a plasmon. With such a loss a zero counts only if its width is under a fifth of its energy, and this one's width is 6.93 eV. That polarisation has no plasmon up to 24 eV.", "For light polarised in the direction in which the crystal conducts best, the ε₂ of the transitions between bands is already over 1 at 0.3 eV, the lowest energy that is looked at, so no onset is given.", "At 633 nm, by axis, ε is −13 + 28i at 16° from b, −4.5 + 37i at 9° from a and 2.1 + 44i at 32° from c. Depending on the polarisation, the reflectance runs from 64 to 68%, a contrast of 4 points.", "The absorption of a small sphere of it in water has no strong, clear peak between 0.5 and 5 eV, but rises to 92 μm² per μm³ by 5 eV. The sphere's plasmon needs ε₁ near −3.5 and a small ε₂.", "From 0.68 eV to 1.99 eV, ε₁ is negative for one polarisation and positive for another. But to count as hyperbolic it has to be larger in size than ε₂ in both, and no such range is 0.05 eV wide. Within that stretch it comes nearest at 0.97 eV, where ε is −17 + 41i at 40° from a and 13 + 33i at 12° from c."]}, "run_times": {"this_property": ["r²SCAN single point with independent-particle optics (10 atoms, 490 k-points, 158 bands, k·p interpolation between the k-points): 1.8 min on 16 vCPUs (AMD EPYC)."]}}